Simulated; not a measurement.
{"property": "cleavage", "host": "TiAl3", "host_structure": "D0₂₂", "plane": "(1 0 0)", "series": ["The cleavage of D0₂₂ TiAl3", "The cleavage of D0₂₂ crystals on (1 0 0)"], "definition": "The work of separation is the energy to part the crystal at a cut, per unit area, and so is the sum of the two new faces' energies. The rigid one moves the two sides apart with no atom relaxed, and the traction is its slope with the opening. The cut is the one with the lowest relaxed work that was found in the plane's own cell, and the lowest work also counts any wider cell that was searched. Griffith's toughness is the stress intensity at which a sharp mode-I crack on this plane releases the lowest work, by anisotropic elasticity in plane strain. It is given as a range over the directions of the crack's front. It leaves out lattice trapping and plastic flow, so a ductile metal's real toughness is far higher. The z axis is the plane's normal, so a slab's upper face is (1 0 0).", "method": "r²SCAN in VASP 6.6.1 (a patched build), on 32 atoms that are 15.3 Å thick, in a cell of 3.82 × 8.56 Å, with about 12.5 Å of vacuum once they're apart. The learned potential PET-MAD ranked 6 cuts of the plane's own cell, and searched the lowest for other forms, in 154 relaxations from shakes and bursts of heat. It searched 3 doubled cells likewise, for reconstructions and stepped cuts, in 367 more. r²SCAN then relaxed the starts that are listed, and every value and structure here is DFT's. No atom was added or removed, and a reconstruction of a longer period would be missed. Proposed forms in which a layer peels off were left out, since in a metastable crystal they begin another phase. So were clean faces on which the search's heat or hard shakes had put an atom on another element's site, or sunk one metal below another, which takes diffusion. The slab's middle, with 8 of its atoms, was held as in the crystal. The rest was relaxed on 24 k-points, and the energy is on 72 k-points, with Methfessel–Paxton smearing of 0.2 eV and, where its faces differ, a dipole correction. A relaxation had that only if the slab has a gap and its two vacuum levels differ by over 1 eV. The closed cell has the same points in the plane, and its cut was opened by lengthening its third vector, with fewer points along that as it opens, which can move the curve's tail by up to 3% of the work. All values are from plane waves to 600 eV and the PAW datasets Ti_sv_GW and Al. Stresses were corrected for the basis's Pulay stress. Moments, parallel on each face, were tried on any d elements among the atoms that lose bonds. A magnetic state is given if it's over 4 meV lower, so where moments are just setting in, a traction can be too high by a few per cent of the peak. PBEsol, RPBE and r²SCAN+rVV10 repeated the key energies, and the traction at r²SCAN's peak, as single points on its structures, strained to their own lattices, but for r²SCAN+rVV10, which is on r²SCAN's. The other functionals had the starting moments of r²SCAN's magnetic states, and tried no others. Bader's charges are from critic2. Neighbours are listed out to 3.30 Å, or to 1.22 times the nearest one's distance if that is more, and gaps are those on the k-mesh. There is no spin–orbit coupling, zero-point motion or temperature.", "known_errors": "The main method missed its check against published measurements, most of them taken from abstracts or at second hand: Griffith's toughness was off by 64% (1.3 MPa√m) at the median of 12 measured planes of metallic crystals, and too low in 9, as plastic flow adds to the real one, and the order was right in 60% of the pairs whose measurements differ by over 30%. The plane of lowest toughness was one that is seen to cleave most readily in 36 of 47 crystals. In a sample of planes, a finer k-mesh or a thicker slab moved the work by under 1%, but by 3% where a face reconstructs deeply. Single points in a second code, our DFT code, on the same structures gave most works within 2%, and all within about 4%. With dispersion a slab still attracts its images: twice the vacuum raised such functionals' works by up to 0.013 J/m², which is 3% of a layered crystal's. A harder search of the wider cells was then added wherever a wider form competes, except in metallic elements, but such a plane may have a still lower one. The traction is that of the cut of the lowest rigid work, and on the learned potential another cut's peak is over 10% lower in 4% of planes.", "doubts": ["Some of these results are doubtful; see the notes after them."], "rigid_work_of_separation_J_per_m2": {"r2SCAN": 3.97, "PBEsol": 4.0, "RPBE": 3.39, "r2SCAN+rVV10": 4.31}, "relaxed_work_of_separation_J_per_m2": {"r2SCAN": 3.95, "PBEsol": 3.98, "RPBE": 3.38, "r2SCAN+rVV10": 4.29}, "agreement_on_the_lowest_work": "The methods span 0.91 J/m², or 23% of their mean size.", "peak_traction_GPa": {"r2SCAN": 25.7, "PBEsol": 24.6, "RPBE": 22.0, "r2SCAN+rVV10": 26.3}, "agreement_on_the_traction": "The methods span 4.3 GPa, or 17% of their mean size.", "opening_at_the_peak_r2SCAN_ang": 0.67, "Griffith_toughness_r2SCAN_MPa_sqrt_m": [0.93, 0.94], "stiffness_along_the_normal_r2SCAN_GPa": 211, "cut": {"bonds_broken_in_the_cell": "4 Ti–Al of 2.70 Å, 4 Al–Al of 2.70 Å, 4 Ti–Al of 2.87 Å, 4 Al–Al of 2.87 Å", "outermost_atoms": "1 Ti + 3 Al on both faces", "gap_between_its_atomic_planes_ang": 1.91, "bonds_broken_per_nm2": 48.9, "rigid_work_per_broken_bond_r2SCAN_eV": 0.51}, "perfect_crystal_r2SCAN": {"space_group": "I4/mmm (139)", "conventional_cell_to_which_the_indices_refer": {"a_ang": 3.821, "c_ang": 8.559}, "atoms": [{"element": "Ti", "neighbours_ang": "4 Al at 2.702, 8 Al at 2.869", "bader_charge_e": 0.85}, {"element": "Al", "neighbours_ang": "4 Ti at 2.702, 8 Al at 2.869", "bader_charge_e": -0.26}, {"element": "Al", "neighbours_ang": "4 Al at 2.702, 4 Al at 2.869, 4 Ti at 2.869", "bader_charge_e": -0.3}]}, "rigid_opening_r2SCAN": {"columns": ["opening_ang", "energy_J_per_m2", "traction_GPa", "largest_moment_muB"], "rows": ["0 | 0.0 | 0.02 | –", "0.15 | 0.092 | 11.4 | –", "0.3 | 0.327 | 19.1 | –", "0.45 | 0.65 | 23.5 | –", "0.6 | 1.021 | 25.5 | –", "0.67 | 1.2 | 25.7 | –", "0.8 | 1.531 | 25.2 | 0.26", "1.05 | 2.128 | 22.2 | 0.36", "1.4 | 2.811 | 16.4 | 0.51", "1.9 | 3.422 | 8.3 | 0.61", "2.6 | 3.769 | 2.65 | 0.53", "3.6 | 3.917 | 0.71 | 0.38", "apart | 3.97 | – | 0.31"]}, "starts_on_the_coarser_mesh_r2SCAN": [{"start": "the rigid cut", "work_J_per_m2": 3.95, "ended": "as the one given"}, {"start": "the rigid cut", "cut": {"bonds_broken_in_the_cell": "4 Ti–Al of 2.70 Å, 4 Al–Al of 2.70 Å, 4 Ti–Al of 2.87 Å, 8 Al–Al of 2.87 Å", "outermost_atoms": "1 Al on the upper face and 1 Ti + 2 Al on the lower", "shape": "it shares one atomic plane's atoms between the sides"}, "work_J_per_m2": 4.59}, {"start": "the rigid cut", "cut": {"bonds_broken_in_the_cell": "4 Ti–Al of 2.70 Å, 4 Al–Al of 2.70 Å, 6 Ti–Al of 2.87 Å, 6 Al–Al of 2.87 Å", "outermost_atoms": "2 Al on the upper face and 1 Ti + 1 Al on the lower", "shape": "it shares one atomic plane's atoms between the sides"}, "work_J_per_m2": 4.78}, {"start": "a shake of the best", "work_J_per_m2": 3.95}], "relaxed_slab_r2SCAN": {"work_function_eV": 4.41, "outermost_atoms_of_either_face": [{"element": "Al", "depth_ang": 0.0, "moved_outwards_ang": 0.03, "moved_sideways_ang": 0.02, "neighbours_ang": "2 Al at 2.704, 2 Ti at 2.854, 1 Al at 2.858, 2 Al at 2.885, 1 Ti at 2.922", "bader_charge_e": -0.38}, {"element": "Ti", "depth_ang": 0.02, "moved_outwards_ang": 0.01, "moved_sideways_ang": 0.0, "neighbours_ang": "2 Al at 2.690, 6 Al at 2.855", "bader_charge_e": 0.88}, {"element": "Al", "depth_ang": 0.08, "moved_outwards_ang": -0.04, "moved_sideways_ang": 0.0, "neighbours_ang": "2 Ti at 2.688, 2 Al at 2.818, 4 Al at 2.885", "bader_charge_e": -0.13}, {"element": "Al", "depth_ang": 1.91, "moved_outwards_ang": 0.03, "moved_sideways_ang": 0.0, "neighbours_ang": "2 Al at 2.704, 2 Al at 2.721, 1 Al at 2.818, 3 Ti at 2.864, 2 Al at 2.871, 1 Al at 2.885, 1 Ti at 2.893", "bader_charge_e": -0.25}, {"element": "Al", "depth_ang": 1.92, "moved_outwards_ang": 0.03, "moved_sideways_ang": 0.0, "neighbours_ang": "2 Ti at 2.690, 2 Ti at 2.723, 2 Al at 2.858, 6 Al at 2.874", "bader_charge_e": -0.27}], "structure": {"cell_ang": [[3.821, 0.0, 0.0], [0.0, 8.559, 0.0], [0.0, 0.0, 25.9]], "atoms_ang": ["Ti 3.821 8.559 6.240", "Al 3.821 4.280 6.295", "Al 1.911 6.440 6.217", "Al 1.911 2.120 6.217", "Ti 5.732 12.839 8.185", "Al 5.732 8.559 8.134", "Al 3.821 10.702 8.131", "Al 3.821 6.417 8.131", "Ti 7.642 17.119 10.074", "Al 7.642 12.839 10.069", "Al 5.732 14.986 10.069", "Al 5.732 10.692 10.069", "Ti 9.553 21.399 11.982", "Al 9.553 17.119 11.982", "Al 7.642 19.259 11.982", "Al 7.642 14.979 11.982", "Ti 11.463 25.678 13.892", "Al 11.463 21.399 13.892", "Al 9.553 23.539 13.892", "Al 9.553 19.259 13.892", "Ti 13.374 29.958 15.799", "Al 13.374 25.678 15.804", "Al 11.463 27.825 15.805", "Al 11.463 23.532 15.805", "Ti 15.284 34.238 17.689", "Al 15.284 29.958 17.740", "Al 13.374 32.101 17.743", "Al 13.374 27.815 17.743", "Ti 17.195 38.518 19.634", "Al 17.195 34.238 19.579", "Al 15.284 36.398 19.656", "Al 15.284 32.078 19.656"]}}, "notes_on_the_results": {"doubts": ["From either of two starts, a single point for PBEsol's value kept under half the moments of the state that it repeats, so it may be another magnetic state's.", "From either of two starts, a single point for RPBE's value kept under half the moments of the state that it repeats, so it may be another magnetic state's.", "r²SCAN gave the host's atoms at the faces moments of up to 0.31 μB, though the crystal isn't a magnet. It tends to overstate metals' magnetism."]}, "run_times": ["r²SCAN relaxation of the crystal, in VASP (4 atoms): 1,099 s on 16 vCPUs (AMD EPYC).", "a search of cuts and their faces on the learned potential PET-MAD (32 atoms): 357 s on 16 vCPUs (Intel Xeon).", "r²SCAN relaxation of a slab, in VASP, 3 runs (32 atoms): 867 to 1,970 s each on 32 vCPUs (AMD EPYC, Intel Xeon).", "r²SCAN trial of moments, in VASP (32 atoms): 1,327 s on 32 vCPUs (Intel Xeon).", "r²SCAN relaxation of a slab, from a shake, in VASP (32 atoms): 1,051 s on 32 vCPUs (AMD EPYC).", "r²SCAN single point of a slab, in VASP, 5 runs (32 atoms): 400 to 3,646 s each on 32 vCPUs (AMD EPYC).", "r²SCAN single point of the closed cell, in VASP (32 atoms): 740 s on 32 vCPUs (AMD EPYC).", "r²SCAN single point of a partly opened cut, in VASP, 11 runs (32 atoms): 589 to 5,525 s each on 32 vCPUs (AMD EPYC, Intel Xeon).", "PBEsol relaxation of the crystal, in VASP (4 atoms): 74 s on 16 vCPUs (AMD EPYC).", "PBEsol single point of the closed cell, in VASP (32 atoms): 458 s on 32 vCPUs (AMD EPYC).", "PBEsol single point of a slab, in VASP, 3 runs (32 atoms): 558 to 1,576 s each on 32 vCPUs (AMD EPYC).", "PBEsol single point of a partly opened cut, in VASP (32 atoms): 419 s on 32 vCPUs (Intel Xeon).", "RPBE relaxation of the crystal, in VASP (4 atoms): 87 s on 16 vCPUs (AMD EPYC).", "RPBE single point of the closed cell, in VASP (32 atoms): 371 s on 32 vCPUs (AMD EPYC).", "RPBE single point of a slab, in VASP, 3 runs (32 atoms): 632 to 1,552 s each on 32 vCPUs (AMD EPYC, Intel Xeon).", "RPBE single point of a partly opened cut, in VASP (32 atoms): 562 s on 32 vCPUs (AMD EPYC).", "r²SCAN+rVV10 single point of the closed cell, in VASP (32 atoms): 833 s on 32 vCPUs (AMD EPYC).", "r²SCAN+rVV10 single point of a slab, in VASP, 2 runs (32 atoms): 1,129 to 2,008 s each on 32 vCPUs (AMD EPYC).", "r²SCAN+rVV10 single point of a partly opened cut, in VASP (32 atoms): 1,162 s on 32 vCPUs (AMD EPYC).", "a search of faces in a wider cell on the learned potential PET-MAD, 3 runs (64 atoms): 585 to 774 s each on 16 vCPUs (AMD EPYC).", "r²SCAN phonons and stiffness of the unstrained crystal, in VASP (32 atoms): 3,441 s on 32 vCPUs (AMD EPYC)."]}